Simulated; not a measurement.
{"formula": "Mg3PN", "space_group": "P4/mbm", "property": "Seebeck coefficient against doping and temperature", "of": {"carriers": "electrons"}, "method": {"name": "Boltzmann equation at a constant relaxation time, on r²SCAN's bands with spin–orbit coupling", "program": "The DFT code and BoltzTraP2 26.3.1", "known_error": "In our only tests with gaps over 1 eV in r²SCAN, on three oxides and TiCoSb, whose gaps reach 2.2 eV, it fell short of all 14 measured coefficients, typically by a third."}, "notes": ["Each mass is that of one parabolic band with as many electrons and the same conductivity or Seebeck coefficient.", "The values without an axis are for grains of all orientations side by side.", "While one sign of carrier conducts, the coefficient depends on how the relaxation time changes with energy, and not on its length. The second set of values has scattering in proportion to the density of states, which in doped crystals missed measurements by more, nearly always falling short, and sometimes had the wrong sign.", "Doping only moves the Fermi level in the static crystal's bands, which is crude at 10²¹ per cm³. Phonon drag and polarons are left out, and whether the crystal can be so doped or so heated isn't calculated.", "The remaining notes are on the crystal's structure and ground state.", "The gap in r²SCAN is typically 20 to 30% too narrow, by our tests."], "caution": "Some of these results are doubtful; see the notes after them.", "structure": {"cell": {"a": 5.858, "c": 4.184}, "sites": [["Mg", "2a", 0, 0, 0], ["Mg", "4h", 0.2059, 0.7059, 0.5], ["P", "2d", 0, 0.5, 0], ["N", "2b", 0, 0, 0.5]], "relaxed_in": "r²SCAN", "starting_structure": "a calculated one from the Open Quantum Materials Database"}, "values": {"net_doping_per_cm3": [1e+18, 1e+19, 1e+20, 1e+21], "seebeck_coefficient_microvolt_per_K": {"300 K": [-426, -236, -86, -32], "600 K": [-529, -333, -159, -62], "900 K": [-596, -400, -216, -90]}, "seebeck_coefficient_with_scattering_by_density_of_states_microvolt_per_K": {"300 K": [-364, -180, -51, -12], "600 K": [-462, -268, -99, -26], "900 K": [-520, -324, -143, -39]}, "seebeck_coefficient_by_axis_microvolt_per_K": {"a": {"300 K": [-442, -250, -91, -34], "600 K": [-542, -346, -168, -66], "900 K": [-609, -412, -226, -95]}, "c": {"300 K": [-416, -226, -82, -29], "600 K": [-519, -324, -151, -58], "900 K": [-585, -389, -206, -85]}}, "conductivity_over_relaxation_time_1e18_per_ohm_m_s": {"300 K": [0.083, 0.83, 7.9, 68], "600 K": [0.079, 0.79, 7.6, 68], "900 K": [0.076, 0.76, 7.4, 67]}, "conductivity_over_relaxation_time_by_axis_1e18_per_ohm_m_s": {"a": {"300 K": [0.049, 0.51, 5.4, 54], "600 K": [0.053, 0.53, 5.4, 54], "900 K": [0.053, 0.54, 5.4, 54]}, "c": {"300 K": [0.15, 1.5, 13, 95], "600 K": [0.13, 1.3, 12, 94], "900 K": [0.12, 1.2, 11, 93]}}, "undoped_seebeck_coefficient_microvolt_per_K": {"900 K": -454}, "undoped_seebeck_coefficient_with_scattering_by_density_of_states_microvolt_per_K": {"900 K": -761}, "undoped_seebeck_coefficient_by_axis_microvolt_per_K": {"a": {"900 K": -156}, "c": {"900 K": -841}}, "undoped_conductivity_over_relaxation_time_1e18_per_ohm_m_s": {"900 K": 3.5e-05}, "undoped_conductivity_over_relaxation_time_by_axis_1e18_per_ohm_m_s": {"a": {"900 K": 3e-05}, "c": {"900 K": 4.6e-05}}, "undoped_carriers_of_each_sign_per_cm3": {"900 K": 310000000000000.0}, "fermi_level_above_the_conduction_band_bottom_eV": {"300 K": [-0.06, 0.01, 0.13, 0.44], "600 K": [-0.18, -0.05, 0.1, 0.43], "900 K": [-0.32, -0.14, 0.06, 0.42]}, "conductivity_mass_in_electron_masses": {"300 K": [0.34, 0.34, 0.36, 0.41], "600 K": [0.35, 0.36, 0.37, 0.42], "900 K": [0.37, 0.37, 0.38, 0.42]}, "seebeck_mass_in_electron_masses": {"300 K": [0.59, 0.6, 0.65, 1.1], "600 K": [0.66, 0.66, 0.72, 1.1], "900 K": [0.74, 0.74, 0.79, 1.1]}, "highest_power_factor_over_relaxation_time_1e10_W_per_m_K2_s": {"300 K": 7.0, "600 K": 26, "900 K": 54}, "doping_at_that_power_factor_per_cm3": {"300 K": 1e+21, "600 K": 1e+21, "900 K": 1e+21}, "seebeck_coefficient_at_that_power_factor_microvolt_per_K": {"300 K": -32, "600 K": -62, "900 K": -90}, "with_a_coefficient_of_at_least_100_microvolt_per_K": {"highest_power_factor_over_relaxation_time_1e10_W_per_m_K2_s": {"300 K": 6.1, "600 K": 23, "900 K": 53}, "doping_at_that_power_factor_per_cm3": {"300 K": 5e+19, "600 K": 3e+20, "900 K": 8e+20}, "seebeck_coefficient_at_that_power_factor_microvolt_per_K": {"300 K": -123, "600 K": -101, "900 K": -101}}, "gap_of_these_bands_eV": 1.96}, "ground_state": {"method": "r²SCAN", "program": "dft", "energy_above_hull_meV_per_atom": 0, "magnetic_order": "none"}, "notes_on_the_results": {"notes": ["The bands have a gap of 1.96 eV, against a gap of 1.97 eV without spin–orbit coupling.", "Within 0.3 eV of their bottom, the conduction bands have minima at Γ (one valley), at Γ (one valley, 0.02 eV higher) and at A (one valley, shared by 2 bands, 0.21 eV higher). Valleys with a barrier of under 15 meV between them count as one. Where two bands cross, the interpolation can make the crossing look like a valley.", "The sums count the calculated bands' states within 1.2 eV of the band edges, with BoltzTraP2's limit on the Fermi function's argument (fd._FD_XMAX) set to 60. For the second set, our script finds the mean squared velocity at each energy in bins of 0.005 meV, on up to eight randomly shifted k-meshes.", "BoltzTraP2 interpolated the bands from 149 k-points that symmetry leaves distinct, and misses further points near the edges by about 1 meV. As a check, the sums were repeated with those further points in the interpolation, with other random shifts. That changes the given tables of Seebeck coefficients and conductivities by 1% or less, with a coefficient's size taken as at least 86 μV/K and at most 500.", "The undoped values hang on the gap, and the coefficient above all on the assumption that electrons and holes have the same relaxation time. At 900 K they hold only for a perfect crystal, since a real one's defects can outnumber so few carriers. At 300 and 600 K so few carriers cross the gap that they aren't given.", "The highest power factor is sought among the dopings of 10¹⁷ to 10²¹ per cm³ that give the coefficient the carriers' own sign, and leave the Fermi level within 0.5 eV of the gap. At 300, 600 and 900 K it is still rising at one of those limits. At 300, 600 and 900 K its coefficient is under 100 μV/K in size, so the carriers' own conduction of heat would leave a poor thermoelectric."]}, "run_times": {"this_property": ["r²SCAN+SOC single point with band energies, 3 runs (10 atoms, 72 k-points): from 7 s (bands at 42 k-points) to 12 s (bands at 58 k-points) on 16 vCPUs (Intel Xeon), summing to 28 s.", "r²SCAN+SOC single point with band energies (10 atoms, 72 k-points, bands at 11 k-points): 13 s on 4 vCPUs (Intel Xeon).", "BoltzTraP2, band interpolation and Boltzmann transport, 2 runs (10 atoms, 10 bands): 31 s (149 irreducible k-points) and 32 s (169 irreducible k-points) on 4 vCPUs (Intel Xeon).", "BoltzTraP2, band interpolation and search for valleys (10 atoms, 10 bands, 149 irreducible k-points): 8 s on 4 vCPUs (AMD EPYC).", "Together these used 13 vCPU-minutes."]}}